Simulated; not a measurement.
{"formula": "NpF4", "space_group": "C2/c", "property": "band gap", "method": {"name": "HSE06, without phonons or spin–orbit coupling", "program": "dft", "known_error": "We have no test on such magnets, and in our tests on four magnetic dioxides of actinides HSE06 missed the measured gap by 0.3 eV on average."}, "notes": ["HSE06's band edges were sought on its k-mesh, at points where the ground state's bands lie at or near their edges, and where its own levels pointed to a narrower gap. So a place that symmetry doesn't fix is usually taken from those bands, and is only rough.", "Spin–orbit coupling, which is left out, splits a partly filled f shell, and may change this gap markedly.", "Coordinates of k are in the reciprocal axes of the conventional cell.", "The remaining notes are on the crystal's structure and ground state.", "A partly filled 5f shell has several states in r²SCAN, and a calculation can end in one that is up to 0.1 eV per atom above the lowest, with another gap and another ranking of the magnetic orders.", "The ground state's moments on neptunium are the spins alone, without the orbital moments that spin–orbit coupling brings. The real moments on neptunium, and their order, may be quite different, or they may vanish.", "r²SCAN puts the filled 5f levels of neptunium too high and the empty ones too low, so the real gap may be much wider than r²SCAN's, as it was by 1.5 to 2 eV in our tests of three dioxides.", "r²SCAN can choose the wrong magnetic order, or give one to a crystal that really has none."], "values": {"band_gap_eV": 3.88, "gap_type": "indirect, but nearly direct", "valence_top_at": "zone-boundary point k = (1, 0, −0.5)", "conduction_bottom_at": "near k = (0.35, 0, −0.17)", "least_direct_gap_eV": 3.9, "least_direct_gap_at": "zone-boundary point k = (1, 0, −0.5)", "band_gap_with_spin_orbit_eV": null}, "structure": {"cell": {"a": 12.68, "b": 10.819, "c": 8.328, "beta": 126.7}, "sites": [["Np", "4e", 0, 0.2152, 0.25], ["Np", "8f", 0.2061, 0.4276, 0.8313], ["F", "4c", 0.25, 0.25, 0], ["F", "4e", 0, 0.601, 0.25], ["F", "8f", 0.1068, 0.2943, 0.5726], ["F", "8f", 0.1202, 0.0557, 0.454], ["F", "8f", 0.1218, 0.3777, 0.2898], ["F", "8f", 0.1218, 0.1511, 0.1479], ["F", "8f", 0.2103, 0.4692, 0.106]], "relaxed_in": "r²SCAN", "starting_structure": "a calculated one from the Materials Project"}, "ground_state": {"method": "r²SCAN", "program": "dft", "energy_above_hull_meV_per_atom": 0, "band_gap_eV": 1.55, "band_gap_with_spin_orbit_eV": 1.37, "magnetic_order": "antiferromagnetic"}, "notes_on_the_results": {"notes": ["HSE06 with spin–orbit coupling isn't set up here for magnets. The change that the coupling makes in r²SCAN would leave a gap of 3.69 eV, but what it does to this partly filled shell there needn't hold in HSE06."]}, "run_times": {"this_property": ["HSE06 single point with band energies, 2 runs (30 atoms, 18 k-points, bands at 5 k-points, spin-polarised): 18 to 20 min each on 16 vCPUs (AMD EPYC).", "PBEsol+U single point, 2 runs (30 atoms, 2×2×2 k-mesh, spin-polarised): 47 s to 2.7 min each on 4 vCPUs (AMD EPYC).", "PBEsol+U search for the lowest filling of the orbitals (30 atoms, 2×2×2 k-mesh, spin-polarised, light settings): 4.5 min on 4 vCPUs (AMD EPYC).", "Together these used 11 vCPU-hours."]}}